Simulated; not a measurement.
{"formula": "TaMoS4", "space_group": "Cmm2", "property": "electric field gradients and quadrupole couplings", "method": {"name": "r²SCAN+rVV10", "program": "dft", "known_error": "In our tests on 74 crystals, none a known magnet or with a U, 83 quadrupole couplings lay typically 10% from the measured ones, but small ones can be far off, and in four salts with nearly degenerate d orbitals Fe's Mössbauer splittings were mostly 1.6 to 3 times too large."}, "notes": ["The gradients are for atoms at rest. Vzz is the tensor's principal value of largest size. A coupling is the size of eQVzz/h, for the isotope's tabulated quadrupole moment Q (Stone, IAEA, INDC(NDS)-0833, 2021). A site's number counts its element's sites in the structure's order.", "Spin–orbit coupling is left out, which can move the gradients at and beside Ta. In our tests it moved some heavy elements' by next to nothing, and Bi's in Bi₂Se₃ by over half.", "The gradients are those of the magnetic state, whose order, uneven filling of the orbitals or slight distortion can give a site a gradient or an asymmetry that the structure's symmetry forbids. Where it makes a site's atoms differ, the largest is given. An NQR line leaves out the hyperfine field of that order, which would split it.", "The remaining notes are on the crystal's structure and ground state.", "r²SCAN+rVV10 can choose the wrong magnetic order, or give one to a crystal that really has none."], "caution": "The crystal's structure or ground state is in some doubt; see the notes after the results.", "values": {"sites": {"Ta": {"Vzz_1e21_V_per_m2": -16.8, "asymmetry": 0.0, "isotope": "181Ta", "quadrupole_coupling_size_MHz": 1287, "highest_NQR_line_MHz": 276}, "Mo": {"Vzz_1e21_V_per_m2": -6.48, "asymmetry": 0.04, "isotope": "95Mo", "quadrupole_coupling_size_MHz": 3.45, "highest_NQR_line_MHz": 1.03}, "S1": {"Vzz_1e21_V_per_m2": -5.76, "asymmetry": 0.69, "Vzz_axis": "at 60° to its shortest bond (to Mo)", "isotope": "33S", "quadrupole_coupling_size_MHz": 9.66, "highest_NQR_line_MHz": 5.2}, "S2": {"Vzz_1e21_V_per_m2": 4.02, "asymmetry": 0.61, "Vzz_axis": "at 26° to its shortest bond (to Mo)", "isotope": "33S", "quadrupole_coupling_size_MHz": 6.75, "highest_NQR_line_MHz": 3.58}}}, "structure": {"cell": {"a": 3.268, "b": 12.354, "c": 5.647}, "sites": [["Ta", "2a", 0, 0, 0], ["Mo", "2b", 0, 0.5, 0.4913], ["S", "4e", 0, 0.1235, 0.6582], ["S", "4e", 0, 0.3737, 0.1638]], "relaxed_in": "r²SCAN+rVV10", "starting_structure": "a calculated one from the Open Quantum Materials Database"}, "ground_state": {"method": "r²SCAN+rVV10", "program": "dft", "energy_above_hull_meV_per_atom": 14, "magnetic_order": "antiferromagnetic"}, "notes_on_the_results": {"notes": ["By Löwdin's projections, S1's p orbital along the axis of Vzz holds 1.56 electrons, and the two across it 1.41 each on average; S2's p orbital along the axis of Vzz holds 1.41 electrons, and the two across it 1.50 each on average. These counts move charge from anions to cations, so they compare only between sites with like neighbours, and to about 0.03 electron. In our tests an imbalance of under 0.2 electron followed the gradient poorly.", "The remaining notes are on the crystal's structure and ground state.", "Another structure of this formula, one from the Materials Project in space group Pm, lies 6 meV per atom below the crystal.", "In r²SCAN+rVV10, a gap as narrow as this crystal's is often half the real one, or less."]}, "run_times": {"this_property": ["r²SCAN+rVV10 single point with electric field gradients (12 atoms, 480 k-points, spin-polarised): 51 s on 16 vCPUs (AMD EPYC).", "r²SCAN+rVV10 single point (12 atoms, 480 k-points, spin-polarised): 1.9 min on 16 vCPUs (Intel Xeon).", "Together these used 44 vCPU-minutes."]}}